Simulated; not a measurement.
{"defect": "a dangling bond on Si, backed by two Si and one O", "passivant": "O", "place": "0.5 Å into the Si from interface 4, the lower (001) face of Si under SiO₂", "stack": "HfO₂/SiO₂ on Si(001)", "series": ["one dangling bond's passivants (at H114, a dangling bond on Si, backed by two Si and one O) in a stack of HfO₂/SiO₂ on Si(001), by the passivant", "O on the dangling bonds in a stack of HfO₂/SiO₂ on Si(001)", "O, at the dangling bond that H114 leaves in a stack of HfO₂/SiO₂ on Si(001), and in stacks of the same bonding, by the channel's share of Ge"], "model": "The clean cell has 289 atoms and is 10.9 × 10.9 Å in the plane. It repeats 16 Å of Si, 6 Å of amorphous SiO₂, 10 Å of amorphous HfO₂ and 6 Å of amorphous SiO₂, with no vacuum. The cell is a periodic stack of 16 Å of Si(001), at its own r²SCAN lattice in the plane, and 10 Å of amorphous HfO₂, of about 9.5 g/cm³, with 6 Å of amorphous SiO₂ between them on each side. The channel's two faces have 24 Si–O and 4 Si–H bonds, and 2 Si–Si between their own atoms. The film has just enough oxygen to close every shell. The learned potentials NEP89 and PET-MAD melted the film and cooled it over about 160 ps, with restraints that kept the faces' chosen bonds, the layers and a small dipole, and kept it from crystallising. It was chosen from several such quenches for a clean gap and a weak field in the channel, in r²SCAN. r²SCAN made and undid 24 defects in it, to let it settle, and relaxed its atoms and its period. A real interface has many local structures, and this is only one model.", "method": "Plane-wave PAW DFT in our DFT code, with waves that fade out about a cutoff of 510 eV and end at 561, the one k-point (¼, ¼, ¼) and 0.01 eV of Gaussian smearing. The meta-GGA r²SCAN and the screened hybrid HSE06 each relaxed all the atoms, at a fixed lattice. The learned potential PET-MAD, which knows no charge, relaxed 10 starts of the bare defect and 40 with the passivant, and proposed their forms. Rough neutral single points, and then the relaxed states' orbitals, suggested which charges could be stable with the Fermi level between about -1.6 and 2.7 eV on HSE06's scale below. No charge past ±4 was tried, nor past ±2 in a cell that differs from the clean one only by an O atom or an added H. r²SCAN relaxed the likeliest forms, and any that were built by rule, with the charge +1, 0 or −1 when bare and +2, +1, 0 or −1 with the passivant. In each charge that the passivated one held, it also relaxed any new form among the lowest two that another learned potential found from those forms and 32 or more distortions. For the passivated defect that search had two rounds, whose starts and forms are counted together, repeats included. The second had more and other distortions, and handed up to twice as many forms to r²SCAN. HSE06 relaxed the lowest of them, and further starts. Each charge's lowest state was then solved again with a free spin and a search for lower electronic states. A charge counts only if it stays at the defect, and its periodic images are removed by this study's own solution of Komsa and Pasquarello's model for layered dielectrics. The single points are only of the charges that HSE06 holds. So small a cell can't show a shallow level. A layer's band edges are calculated apart, in the same functional on a k-mesh, and lined up by the potential at its inner atoms. They are the bulk material's, and lack a thin layer's confinement, though a monolayer's are those of the lone sheet. A crystal's have r²SCAN's shift from spin–orbit coupling, which nothing else has, and a glass's lie in the tails of its bands. No energy has vibrations or temperature.", "known_errors": "Against 10 measured activation energies of H₂'s reaction with dangling bonds and of the H's loss, with zero-point terms, HSE06 was 0.35 eV off on average (16% of their size). That missed our marks, but beat predicting no change between like cases. The others' mean misses were: HISS 0.36 eV (17%), r²SCAN 0.39 eV (18%). At the Si and Ge of a channel, its barriers counted from H₂ in the gas were on average 0.33 eV too low (21%), and its energies to free an H atom 0.48 eV too high (18%). Some of the measured barriers count from H₂ dissolved in the oxide, which could move that first error by 0.1 eV (6%) either way. Those are all in Si, SiGe, SiC or SiO₂, and no other material's, passivant's or step's energy was checked. r²SCAN's anharmonic X–H stretches were on average 2.6% from 12 measured ones, some of them on free surfaces. That failed our check, as it did no better between like cases than predicting no change. Against 10 measured levels of dangling bonds at Si and SiC under SiO₂, HSE06 was 0.58 eV off on average (28% of the gap). That failed our check, as it did no better between like cases than predicting no change. On Si its +1/0 levels were on average 0.31 eV too low (28%), and its 0/−1 levels 0.13 eV too high (12%). On SiC those of a C adatom over a second-layer C, which may not be the measured centre, were 2.01 eV too high (62%). Against 46 measured levels of main-group defects in bulk crystals, placed in the middle of such stacks' channels, HSE06 gave a value for 43, and was 0.13 eV off on average (7% of the gap). That missed our marks, but beat predicting no change between like cases. Against 24 measured levels of transition metals placed likewise, HSE06 was 0.18 eV off on average (13% of the gap). That passed our check. Against 9 measured levels in insulators, which are less surely assigned, HSE06 gave a value for 7, and was 0.54 eV off on average (8% of the insulator's calculated gap), mostly too low. That missed our marks, but beat predicting no change between like cases. Against 36 measured valence offsets at insulators, HSE06 was 0.73 eV off on average (36% of their size), mostly too low. That missed our marks, but beat predicting no change between like cases. HSE06's isotropic hyperfine couplings were a median of 22% from 9 measured ones. That missed our marks, but beat predicting no change between like cases. This stack's HSE06 barrier for holes from Si into amorphous SiO₂, as a mean over its interfaces, is 0.61 eV (14%) under the median of 4 laboratories' measurements. This stack's HSE06 barrier for holes from amorphous HfO₂ into amorphous SiO₂, as a mean over its interfaces, is 0.54 eV (53%) under the median of 2 laboratories' measurements. This stack's HSE06 barrier for electrons from the valence edge of Si into amorphous SiO₂, as a mean over its interfaces, is 0.63 eV (15%) under the median of 2 laboratories' measurements. A 4×4 k-mesh moved r²SCAN's formation energies of seven defects by up to 0.03 eV (about 1%) in a stack on Si that is 12 Å wide, and a Si vacancy's by 0.18 eV (about 5%) in one of 11 Å. The search for forms had one round unless the method says two, and it can miss a lower one, above all in a glass. After one round, a harder search put some charge over 0.1 eV lower in r²SCAN in 18 of 70 random defects, by 0.55 eV on average (19% of those formation energies) and up to 1.3. After two, a third round did so in 8 of 50 others, by 0.47 eV on average (23% of those formation energies) and up to 1.0. A state with fewer than two unpaired electrons had our DFT code's light search for lower electronic states, and its standard one lowered none of 180 such states. In 139 defects, VASP's r²SCAN levels on the same structures differed by 0.02 eV on average (0.8% of the first layer's HSE06 gap). In 73 cases drawn at random, a wider search from another seed found a passivated form over 0.1 eV lower in r²SCAN for 21, by up to 3.44 eV (74% of its binding energy). In 69 cases, VASP's r²SCAN binding energy on the same structures differed by 0.03 eV on average (0.5%).", "notes": ["The stack was built round an H atom at this site, so a larger passivant may have less room than one that was there as the insulator grew.", "In each charge the search preferred forms in which the passivant stays as a cap on that atom. One with other bonds can be lower.", "In HSE06 the passivant isn't only a cap, as it also bonds to other atoms: in charge −1, Si185. Such a charge's energies aren't those of one bond.", "With the passivant: In HSE06 these atoms have left their sites in the clean stack, by up to 1.5 Å: in charge −1, Si185. The energies and levels of such a charge include that rearrangement.", "With the passivant: The defect may have further levels in its own layer's wider gap, since a charge whose orbital lies in the bands of Si can't be kept on it here.", "With the passivant: At a level outside the gap of Si, one of the two charges would in time give its carrier to those bands. It stays at the defect here, since this thin cell's gap is wider or its own atoms hold it."], "conventions": "Edges, levels and orbitals count from each functional's own valence edge of Si, where that layer comes nearest to the bare defect. A built-in field makes that edge vary with depth, which moves any energy that changes the charge. A binding energy is what it takes to remove the passivant, and a reaction energy is negative where passivation gives energy off. An energy at an edge or at mid-gap has the Fermi level there in Si, and each defect in its lowest held charge. Atoms keep their numbers in the clean stack, added ones follow those, and z runs across the layers. Each near atom is at its periodic image nearest the defect, so a bond may cross the cell's edge. An IAO charge is an atom's charge in our DFT code's intrinsic atomic orbitals.", "band_edges_eV": {"HSE06": {"Si": {"valence": 0.0, "conduction": 1.13}, "amorphous HfO₂": {"valence": -3.22, "conduction": 2.34}, "amorphous SiO₂": {"valence": -3.77, "conduction": 3.7}}, "HISS": {"Si": {"valence": 0.0, "conduction": 1.41}, "amorphous HfO₂": {"valence": -3.63, "conduction": 2.73}, "amorphous SiO₂": {"valence": -4.29, "conduction": 4.25}}, "TASK": {"Si": {"valence": 0.0, "conduction": 1.0}, "amorphous HfO₂": {"valence": -2.97, "conduction": 2.35}, "amorphous SiO₂": {"valence": -3.56, "conduction": 4.93}}, "r²SCAN": {"Si": {"valence": 0.0, "conduction": 0.76}, "amorphous HfO₂": {"valence": -2.72, "conduction": 1.73}, "amorphous SiO₂": {"valence": -3.18, "conduction": 3.18}}, "G₀W₀ from HSE06, in the bulk crystal, on HSE06's scale, with no like correction to the defect's levels": {"known_error": "G₀W₀'s edges aren't shown to be better than the hybrids'. It has no vertex terms or vibrations, its gap of Si is 1.41 eV, or 26% over the 1.12 measured at room temperature, and a start from r²SCAN made seven crystals' gaps 6 to 15% narrower.", "Si": {"valence": -0.55, "conduction": 0.86}}}, "binding_energy_eV": {"against a free O atom": {"with both in charge 0": {"HSE06": 5.4, "HISS": 5.18, "r²SCAN": 5.88}, "with both in charge −1": {"HSE06": 6.78, "HISS": 6.85, "r²SCAN": 7.06}, "at the valence edge": {"HSE06": 5.44, "HISS": 5.05, "r²SCAN": 6.22}, "at mid-gap": {"HSE06": 6.25, "HISS": 6.1, "r²SCAN": 6.6}, "at the conduction edge": {"HSE06": 6.78, "HISS": 6.81, "r²SCAN": 6.98}}}, "reaction_energy_at_mid-gap_eV": {"exchanging atoms with O₂ molecules": {"HSE06": -3.53, "HISS": -3.57, "r²SCAN": -3.77}, "from H₂O, giving off H₂": {"HSE06": -0.92, "HISS": -0.81, "r²SCAN": -1.29}}, "effect on the gap of Si": {"bare, it has a deep level in the gap; with the passivant, it has the charge −1 across the gap, as a fixed charge or an ionised acceptor": ["HSE06", "HISS", "TASK"], "bare, it is neutral across the gap; with the passivant, it has the charge −1 across the gap, as a fixed charge or an ionised acceptor": ["r²SCAN"]}, "lowest_held_charges_as_the_Fermi_level_rises_through_that_gap": {"bare": {"HSE06": ["+1", "0", "−1"], "HISS": ["+1", "0"], "TASK": ["0", "−1"], "r²SCAN": ["0"]}, "passivated": {"HSE06": ["−1"], "HISS": ["−1"], "TASK": ["−1"], "r²SCAN": ["−1"]}}, "charge_transition_levels_eV": {"bare": {"+1/0": {"HSE06": 0.24, "HISS": 0.35, "TASK": -0.19, "r²SCAN": -0.03}, "0/−1": {"HSE06": 1.09, "HISS": 1.45, "TASK": 0.81, "r²SCAN": 0.84}}, "passivated": {"0/−1": {"HSE06": -0.29, "HISS": -0.22, "TASK": -0.27, "r²SCAN": -0.34}}}, "agreement_of_the_functionals": {"spread_of_the_binding_energy_at_mid-gap": "0.50 eV, or 8% of HSE06's binding energy", "all_give_the_reaction_with_the_elements_one_sign": true}, "bare_at_mid-gap_in_HSE06": [{"charge": "0", "net_spin_moment_mu_B": 1, "atoms": [{"atom": "Si4", "bonds_angstrom": {"O110": 1.639, "Si10": 2.335, "Si15": 2.344}, "bond_angles_degrees": [103.5, 103.7, 115.3], "iao_charge": 0.53, "iao_charge_in_the_clean_stack": 0.7}], "largest_move_of_a_host_atom_angstrom": {"within 5 Å": 0.03, "beyond": 0.01}, "hirshfeld_spins": {"Si4": 0.59}, "hyperfine_couplings_MHz": [{"atom": "Si4", "isotope": "Si-29", "isotropic": -445.8, "principal_values": [-576.1, -382.0, -379.4]}, {"atom": "Si15", "isotope": "Si-29", "isotropic": -39.5, "principal_values": [-52.4, -34.1, -32.2]}, {"atom": "Si10", "isotope": "Si-29", "isotropic": -35.4, "principal_values": [-52.0, -27.9, -26.2]}, {"atom": "O110", "isotope": "O-17", "isotropic": -28.4, "principal_values": [-45.4, -20.3, -19.6]}], "localised_orbitals": [{"eV": -0.21, "spin": "up", "filling": 1.0, "share_on_the_near_atoms": 0.72, "largest_shares": {"Si4": 0.39, "Si10": 0.07, "Si15": 0.07}}, {"eV": 1.5, "spin": "down", "filling": 0.0, "share_on_the_near_atoms": 0.47, "largest_shares": {"Si4": 0.22, "Si10": 0.05, "Si15": 0.05}}], "included_correction_for_periodic_images_eV": 0.0}], "passivated_in_HSE06": [{"charge": "0", "net_spin_moment_mu_B": 1, "atoms": [{"atom": "O290", "bonds_angstrom": {"Si4": 1.536}, "iao_charge": -0.9}, {"atom": "Si4", "bonds_angstrom": {"O290": 1.536, "O110": 1.633, "Si10": 2.421, "Si15": 2.431}, "bond_angles_degrees": [98.1, 98.4, 106.7, 114.5, 114.6, 121.9], "iao_charge": 1.15, "iao_charge_in_the_clean_stack": 0.7}], "new_bonds_angstrom": {"Si4–O290": 1.54}, "largest_move_of_a_host_atom_angstrom": {"within 5 Å": 0.19, "beyond": 0.02}, "hirshfeld_spins": {"O290": 0.14, "Si10": 0.12, "Si15": 0.11, "Si4": 0.07}, "hyperfine_couplings_MHz": [{"atom": "Si15", "isotope": "Si-29", "isotropic": -21.0, "principal_values": [-62.8, -0.6, 0.5]}, {"atom": "Si10", "isotope": "Si-29", "isotropic": -16.3, "principal_values": [-59.9, 4.7, 6.2]}, {"atom": "O290", "isotope": "O-17", "isotropic": -8.6, "principal_values": [-55.6, 14.3, 15.6]}, {"atom": "Si4", "isotope": "Si-29", "isotropic": 48.1, "principal_values": [36.9, 52.2, 55.2]}], "localised_orbitals": [{"eV": 0.25, "spin": "down", "filling": 0.0, "share_on_the_near_atoms": 0.58, "largest_shares": {"Si10": 0.12, "Si15": 0.11, "O290": 0.11, "Si4": 0.07}}], "included_correction_for_periodic_images_eV": -0.02}, {"charge": "−1", "net_spin_moment_mu_B": 0, "atoms": [{"atom": "O290", "bonds_angstrom": {"Si4": 1.642, "Si185": 1.662}, "bond_angles_degrees": [153.7], "iao_charge": -0.9}, {"atom": "Si4", "bonds_angstrom": {"O110": 1.64, "O290": 1.642, "Si10": 2.366, "Si15": 2.371}, "bond_angles_degrees": [99.2, 99.5, 111.1, 113.0, 115.1, 116.9], "iao_charge": 1.11, "iao_charge_in_the_clean_stack": 0.7}, {"atom": "O161", "bonds_angstrom": {"Si131": 1.572, "Si211": 1.796}, "bond_angles_degrees": [135.6], "iao_charge": -0.93, "iao_charge_in_the_clean_stack": -0.93}, {"atom": "Si185", "bonds_angstrom": {"O199": 1.587, "O115": 1.62, "O152": 1.639, "O290": 1.662}, "bond_angles_degrees": [103.4, 108.3, 108.4, 108.9, 112.6, 114.9], "iao_charge": 1.81, "iao_charge_in_the_clean_stack": 1.83}], "new_bonds_angstrom": {"Si4–O290": 1.64, "O161–Si211": 1.8, "Si185–O290": 1.66}, "broken_bonds_angstrom": {"O161–Si185": 3.2}, "largest_move_of_a_host_atom_angstrom": {"within 5 Å": 1.54, "beyond": 0.82}, "included_correction_for_periodic_images_eV": -0.11, "near_atoms_angstrom": {"Si4": [-0.2, -0.21, 0.59], "O290": [0.61, 0.45, -0.67], "O110": [-1.32, -1.34, 0.18], "Si185": [1.25, 1.73, -1.52], "Si10": [-1.58, 1.23, 1.86], "Si15": [1.18, -1.53, 1.99], "O152": [-0.05, 2.68, -1.82], "O115": [2.28, 2.53, -0.56], "Si3": [-2.31, -2.58, 0.64], "O199": [2.03, 1.33, -2.85], "O155": [-2.09, -1.73, -2.81], "Si7": [2.72, -2.87, 0.83], "Si1": [-2.89, 2.88, 0.73], "Si18": [-0.2, 2.54, 3.3], "Si23": [2.58, -0.17, 3.32], "Si5": [2.95, 2.98, 0.85], "O113": [-2.43, -3.45, -0.73], "Si19": [-2.9, -0.19, 3.25], "Si20": [-0.1, -2.9, 3.43], "Si211": [2.9, 1.96, -4.21], "O161": [3.75, 3.03, -3.04], "Si131": [4.36, 4.48, -3.08]}}], "higher_forms_with_the_passivant": {"charge −1": {"r²SCAN": [{"eV_higher": 0.5, "net_spin_moment_mu_B": 0, "new_bonds_angstrom": {"Si4–O290": 1.55}}]}}, "charges_tried_and_not_held_with_the_passivant": {"HSE06": {"+1": "a hole lay in the stack's own filled states, wholly or in part"}, "r²SCAN": {"+2": "a hole lay in the stack's own filled states, wholly or in part"}}, "run_times": ["r²SCAN relaxation in our DFT code, 8 runs (288 to 289 atoms): 156 to 419 s each on 16 vCPUs (AMD EPYC).", "search of the defect's forms with the learned potential PET-MAD, 3 runs (288 to 289 atoms): 217 to 399 s each on 16 vCPUs (AMD EPYC, Intel Xeon).", "r²SCAN single point with a search for lower states in our DFT code, 4 runs (288 to 289 atoms): 178 to 236 s each on 32 vCPUs (AMD EPYC).", "r²SCAN rough single points on the proposed forms in our DFT code, 3 runs (288 to 289 atoms): 101 to 268 s each on 16 vCPUs (AMD EPYC, Intel Xeon, Intel Xeon 6975P-C).", "HSE06 relaxation in our DFT code (289 atoms): 481 s on 32 vCPUs (AMD EPYC).", "HSE06 single point with a search for lower states in our DFT code, 5 runs (288 to 289 atoms): 65 to 382 s each on one H100.", "HSE06 relaxation in our DFT code, 2 runs (288 atoms): 23 s each on one H200.", "HSE06 relaxation in our DFT code, 6 runs (288 to 289 atoms): 24 to 50 s each on one H100.", "HSE06 single point with a search for lower states in our DFT code, 2 runs (288 atoms): 70 s each on one H200.", "HISS single point with a search for lower states in our DFT code, 4 runs (288 to 289 atoms): 90 to 111 s each on one H200.", "TASK single point with a search for lower states in our DFT code, 4 runs (288 to 289 atoms): 183 to 395 s each on 32 vCPUs (AMD EPYC).", "r²SCAN relaxation in our DFT code, 8 runs (289 atoms): 14 to 29 s each on one H100.", "relaxations with a learned potential, and not DFT, 6 runs (289 atoms): 3 to 14 s each on one shared H100.", "r²SCAN single point with a search for lower states in our DFT code, 3 runs (289 atoms): 19 to 43 s each on one H100.", "HISS single point with a search for lower states in our DFT code, 2 runs (289 atoms): 92 to 96 s each on one H100.", "TASK single point with a search for lower states in our DFT code, 2 runs (289 atoms): 20 to 21 s each on one H100."]}